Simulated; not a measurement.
{"formula": "La5Ru2Pt", "space_group": "I4/mcm", "property": "plasma frequency and Fermi velocity", "method": {"name": "r²SCAN", "program": "The DFT code and BoltzTraP2 26.3.1", "known_error": "In our tests on 28 metals, its plasma frequencies missed the measured ones by 13% in the median and were mostly too high, most of all in the magnets Fe and FeSn, at 1.7 and 2.6 times the measured."}, "notes": ["BoltzTraP2 interpolated the bands from 851 irreducible k-points. The sums over the Fermi surface are at 300 K, without spin–orbit coupling. The plasma frequency is Drude's, unscreened. All electrons are taken to have one mean free path λ, which isn't calculated. Correlations that make electrons heavier are left out."], "values": {"plasma_frequency_eV": 2.5, "rms_fermi_velocity_1e5_m_per_s": 3.05, "resistivity_times_mean_free_path_1e-16_ohm_m2": 26.2, "lowest_plasma_frequency_eV": 2.31, "highest_plasma_frequency_eV": 2.84, "resistivity_times_mean_free_path_along_best_axis_1e-16_ohm_m2": 21.2, "resistivity_times_mean_free_path_along_worst_axis_1e-16_ohm_m2": 29.7}, "structure": {"cell": {"a": 7.789, "c": 14.001}, "sites": [["La", "4c", 0, 0, 0], ["La", "16l", 0.1704, 0.6704, 0.1363], ["Ru", "8h", 0.3608, 0.8608, 0], ["Pt", "4a", 0, 0, 0.25]], "relaxed_in": "r²SCAN", "starting_structure": "a calculated one from the Alexandria database"}, "ground_state": {"method": "r²SCAN", "program": "dft", "energy_above_hull_meV_per_atom": 46, "magnetic_order": "none"}, "notes_on_the_results": {"notes": ["The plasma frequency is 2.31 eV in the ab plane and 2.84 along c, with a root mean square of 2.50. On their own k-mesh, these sums have 0.68 states per eV and atom at the Fermi level.", "The resistivity times λ is 29.7 × 10⁻¹⁶ Ω m² in the ab plane and 21.2 along c, with a harmonic mean of 26.2."]}, "run_times": {"this_property": ["r²SCAN single point with band energies, 9 runs (16 atoms, 5×5×5 k-mesh): from 14 s (bands at 27 k-points) to 92 s (bands at 851 k-points) on 16 vCPUs (AMD EPYC), summing to 6.8 min.", "BoltzTraP2, band interpolation and Boltzmann transport, 5 runs (16 atoms): from 3 s (10 bands, 27 irreducible k-points) to 9 s (12 bands, 851 irreducible k-points) on 4 vCPUs (AMD EPYC), summing to 23 s.", "Together these used 1.8 vCPU-hours."]}}